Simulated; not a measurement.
{"formula": "Cu3PS4", "space_group": "I-42m", "property": "second-order optical susceptibility", "method": {"name": "r²SCAN perturbation theory to third order, for the electrons at low frequency with the ions held", "program": "The DFT code, with our own scripts for the figures over directions", "known_error": "In our tests on CdTe, ZnGeP₂, GaAs and ZnO, whose gaps in r²SCAN are under 1.5 eV, the largest entries were 1.2, 1.2, 1.35 and 3.2 times those measured with infrared light (ZnO's by Zu et al., arXiv:2304.14532), and a smaller entry was far rougher."}, "notes": ["The response has local fields but no excitons, and keeps r²SCAN's own gap, which is about 1.4 eV on its k-mesh, though a mesh can miss the band edges.", "d is half of χ⁽²⁾, in Voigt's notation with x, y and z along a, b and c. Symmetry, and Kleinman's at low frequency, gives the entries that aren't listed, and all change sign in the inverted crystal.", "A powder's d is Kurtz and Perry's root mean square over orientations, which ignores phase matching. The largest d is a size, without its sign.", "Copper's filled 3d levels lie too high in r²SCAN, which often makes the gap far too narrow, so the electrons' response may be several times too large.", "A direction in square brackets is a lattice vector's.", "The remaining notes are on the crystal's structure and ground state.", "r²SCAN puts Cu's and Ag's filled d levels too high, so such a compound's gap is typically 0.6 to 1.1 eV too narrow, and can close."], "structure": {"cell": {"a": 5.188, "c": 10.201}, "sites": [["Cu", "2a", 0, 0, 0], ["Cu", "4d", 0, 0.5, 0.25], ["P", "2b", 0, 0, 0.5], ["S", "8i", 0.232, 0.232, 0.3805]], "relaxed_in": "r²SCAN", "starting_structure": "a calculated one from the Open Quantum Materials Database"}, "values": {"powder_d_pm_per_V": 19.2, "largest_d_with_pump_and_harmonic_polarised_alike_pm_per_V": 26.2, "light_polarised_for_that_d": "along [221]", "d_pm_per_V": {"d14": -22.7}, "refractive_indices_for_light_polarised": {"across c": 3.002, "along c": 3.044}, "miller_ratio_pm_per_V": 0.036}, "ground_state": {"method": "r²SCAN", "program": "dft", "energy_above_hull_meV_per_atom": 6, "magnetic_order": "none"}, "notes_on_the_results": {"notes": ["Miller's ratio is the powder's d over the cube of the mean linear susceptibility. The run bounds its own numerical error at 0.01 pm/V in an entry of d.", "The remaining notes are on the crystal's structure and ground state.", "The crystal lies 6 meV per atom above another structure of this formula, a measured one (COD 8104123) in space group Pmn2_1."]}, "run_times": {"this_property": ["r²SCAN DFPT Raman tensors and χ⁽²⁾ with their ground state (8 atoms, 5×5×5 k-mesh, 9×9×9 k-mesh for the density and further k-points of its own for the field's response): 2.5 min on 16 vCPUs (AMD EPYC)."]}}